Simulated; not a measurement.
{"formula": "MnGaIrO6", "space_group": "C2/c", "property": "refractive index and optical absorption", "method": {"name": "r²SCAN+U by independent particles, moved to HSE06's gap, without excitons, local fields, phonons or spin–orbit coupling", "program": "dft", "known_error": "In our test on PbTe, whose gap spin–orbit coupling nearly closes, this method falsely made it a solar cell of 28% efficiency."}, "notes": ["Spin–orbit coupling, which is left out, may change the gap and this spectrum.", "The onsets share the error of HSE06's gap. In our tests on 44 magnetic insulators of 3d metals, HSE06 missed the measured gap, mostly an edge of absorption, by 0.7 eV on average, and was usually too wide.", "The remaining notes are on the crystal's structure and ground state.", "The ground state's band edges weren't searched for again with spin–orbit coupling, so its gap with that may be too wide. The ground state's two gaps alone don't show whether spin–orbit coupling has inverted the bands.", "The magnetic orders were compared without spin–orbit coupling, which is strong on Ir, and can change which is lowest.", "r²SCAN+U can choose the wrong magnetic order, or give one to a crystal that really has none.", "With a U, an order of the d orbitals can distort a crystal far more than it really does."], "caution": "Some of these results are doubtful; see the notes after them.", "structure": {"cell": {"a": 5.106, "b": 8.469, "c": 8.593, "beta": 93.52}, "sites": [["Mn", "4a", 0, 0, 0], ["Ga", "4e", 0, 0.3276, 0.25], ["Ir", "4e", 0, 0.6636, 0.25], ["O", "8f", 0.1385, 0.497, 0.6272], ["O", "8f", 0.1604, 0.1696, 0.6306], ["O", "8f", 0.1647, 0.1673, 0.1265]], "relaxed_in": "r²SCAN+U (U = 1.7 eV on Mn)", "starting_structure": "a calculated one from the Alexandria database"}, "values": {"refractive_index_at_long_wavelengths": 3.48, "electronic_permittivity": 12.1, "refractive_index_at_589_nm": 3.04, "refractive_index_at_589_nm_by_polarisation": {"at 30° from c": 2.61, "along b": 3.56, "at 34° from a": 3.09}, "birefringence_at_long_wavelengths": 0.474, "birefringence_at_589_nm": 0.953, "abbe_number": null, "onset_of_direct_absorption_at_1_per_μm_eV": 1.13, "onset_above_band_gap_eV": 0.01, "onset_of_direct_absorption_at_10_per_μm_eV": 1.52, "direct_absorption_at_589_nm_per_μm": 60, "efficiency_of_an_ideal_solar_cell_0.5_μm_thick_by_direct_absorption_percent": 32.6}, "ground_state": {"method": "r²SCAN+U", "program": "dft", "energy_above_hull_meV_per_atom": 135, "magnetic_order": "antiferromagnetic"}, "notes_on_the_results": {"notes": ["Spin–orbit coupling takes much of r²SCAN+U's gap, so this spectrum, which lacks it, may be far from the real one.", "Every transition is moved up by 0.93 eV, which makes the least direct gap 1.13 eV, as in HSE06. That is also its band gap, to within 0.02 eV.", "The transition across r²SCAN+U's least direct gap is weak: its Kane energy 2|p|²/m is 0.11 eV, as a mean over polarisations. No transition at that point up to 3.0 eV higher has a mean Kane energy of 1 eV.", "Some polarisation reaches 1 per μm at 1.13 eV, and at 1.35 eV all of them do, a spread of 0.22 eV. The first polarisation lies along b and the last at 18° from a, 90° apart.", "Up to 8 eV, the mean ε₂, smoothed by 0.1 eV, has peaks of 21 at 1.8 eV and 5.0 at 4.7 eV.", "Light of 589 nm lies above the direct gap, so the index there is the real part of a complex one, which we haven't tested and which can change fast with the wavelength. The mean index doesn't rise from 656 nm to 486, where it is 3.66 and 1.68, so it has no Abbe number.", "Sunlight (AM1.5G) offers 43.9 mA/cm² above the band gap of 1.12 eV, of which a film 500 nm thick on a mirror, with no reflection at its front, absorbs 43.1. With only the radiative loss of a perfect absorber with that gap, a film's efficiency would be 32.6%. That is as uncertain as the absorption near the edge.", "The shift exceeds the gap that it corrects, so the strength of the absorption near the edge is uncertain. Where that absorption is strong, the index is uncertain too, even at long wavelengths. In a magnet one shift for all transitions is crude, and those within an ion's own shell, which colour many such crystals, are missing. If p, d or f levels of Ir form a band edge, spin–orbit coupling mixes them, which can brighten a weak or forbidden transition, though not one that parity forbids, and can shrink the spread between polarisations.", "HSE06 can hold up moments and open a false gap in a compound of a 4d or 5d metal that is really a metal, as many ruthenates and molybdates are.", "The remaining notes are on the crystal's structure and ground state.", "The crystal's relaxation began in space group P-31c with 18 atoms in the primitive cell, and didn't keep that symmetry.", "Against the structure on which the magnetic orders were first compared, the lowest one's relaxation strains the crystal by up to 5.6% and shifts atoms by up to 0.13 Å.", "The crystal has moments on Ir, which has no U, and in our tests on such compounds so narrow a gap in r²SCAN+U was typically a seventh of HSE06's."]}, "run_times": {"this_property": ["HSE06 single point with band energies (36 atoms, 24 k-points, bands at 6 k-points, spin-polarised): 90 s on 16 vCPUs (AMD EPYC).", "r²SCAN+U single point with independent-particle optics (36 atoms, 300 k-points, 291 bands, k·p interpolation between the k-points, spin-polarised): 5.3 min on 16 vCPUs (AMD EPYC).", "r²SCAN+U single point with independent-particle optics (36 atoms, 300 k-points, 1 k-point for the optics, 81 empty bands, spin-polarised): 2.0 min on 16 vCPUs (AMD EPYC).", "Together these used 2.4 vCPU-hours."]}}